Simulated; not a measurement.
{"material": "amorphous Si₈₁Mg₁₁Al₈ oxide", "family": "silicate glasses and oxynitrides", "design": {"base": "Si", "second": "Mg", "second_percent": 11, "third": "Al", "third_percent": 8, "fourth": null, "fourth_percent": 0, "nitrogen": 0}, "nominal_atomic_percent": {"Al": 2.81, "Mg": 3.86, "O": 64.91, "Si": 28.42}, "method": "One cell of this glass, which learned potentials quenched from the melt and DFT then relaxed. One cell's values scatter about the glass's. Springs kept the hot anions from pairing. So fast a quench leaves more disorder than a real glass has, and the composition may really crystallise or unmix. VASP then calculated the cells in r²SCAN+rVV10 at one k-point, without spin. A cell counts as relaxed if no force is over 0.15 eV/Å. A learned potential proposes how the ions follow a strain or a field, and directions in which it slides are pinned. That can leave one cell's modulus a fifth too high. The moduli are Voigt's averages, an upper bound. Neighbours are counted within 1.32 times the cation's usual distance to its three nearest anions, and their means are over the cations. The mean bond length averages each kind of bond's median. The formation energy is from the elements' crystals and molecules, whose runs had their own cutoff and k-meshes, with no correction. The electrons' responses are plain r²SCAN's. The spectrum is of independent electrons on a finer mesh, with the empty bands raised by HSE06's shift. Tauc's line is fitted where α is 30,000 to 200,000 per cm, and no gap is given where it ends well below the cells' lowest transitions. The index is at 633 nm, from ε∞ in a finite field, with that spectrum's dispersion.", "check_against_measurements": {"summary": "Against measurements on dense films and bulk glasses of oxides and oxynitrides, this method's mean error, and its root-mean-square error in a change, were: density 1% low and 5% (45 cases); Young's modulus 18% low and 21% (29 cases); index 1% high and 3% (34 cases); dielectric constant κ 3% low and 37% (76 cases); Tauc gap 13% low and 23% (31 cases, and 1 with no value). Over amorphous materials of all sorts, they were 1% high and 2% for 50 bond lengths, and 1% high and 13% for 53 coordination numbers. No formation energy or thermal conductivity was compared.", "properties": {"density": {"bar": "met", "least_change_taken_as_resolved": "12%"}, "Young's modulus": {"bar": "missed, with an error in a change of 21% (23% among films), against a bar of 11% and 64% for predicting no change", "least_change_taken_as_resolved": "26%"}, "refractive index": {"bar": "missed, with an error in a change of 4.1% among films, against a bar of 3.5% and 19% for predicting no change", "least_change_taken_as_resolved": "7%"}, "dielectric constant κ": {"bar": "missed, with an error in a change of 37% (45% among films), against a bar of 15% and 90% for predicting no change", "least_change_taken_as_resolved": "57%"}, "Tauc gap": {"bar": "missed, with an error in a change of 23%, against a bar of 9% and 39% for predicting no change", "least_change_taken_as_resolved": "26%"}, "mean bond length": {"bar": "missed, with an error in a change of 2.7% among films, against a bar of 2% and 22% for predicting no change", "least_change_taken_as_resolved": "4%"}, "mean coordination number": {"bar": "missed, with an error in a change of 13% (15% among films), against a bar of 10% and 69% for predicting no change", "least_change_taken_as_resolved": "17%"}}}, "atoms_in_the_cell": {"Al": 2, "Mg": 4, "O": 65, "Si": 29}, "density_g_per_cm3": 2.514, "youngs_modulus_gpa": 85.348, "mean_coordination": 4.057, "mean_bond_length_angstrom": 1.676, "formation_energy_ev_per_atom": -2.958, "bulk_modulus_gpa": 54.471, "shear_modulus_gpa": 34.446, "failures": [], "structure_from_the_learned_potential": {"cubic_cell_side_angstrom": 10.987, "positions_angstrom": {"Al": [[7.125, 9.08, 9.074], [2.639, 4.26, 3.69]], "Mg": [[9.673, 6.69, 2.626], [1.229, 7.18, 3.602], [7.174, 5.88, 8.536], [5.375, 8.985, 6.859]], "O": [[2.182, 4.177, 2.015], [6.093, 1.044, 6.284], [6.906, 10.889, 1.473], [9.982, 2.289, 7.65], [8.62, 1.871, 2.135], [3.831, 7.935, 6.663], [7.808, 7.489, 9.456], [7.282, 2.888, 8.019], [1.616, 5.421, 4.6], [4.046, 7.707, 10.316], [0.627, 8.377, 10.79], [1.287, 7.868, 5.636], [1.792, 0.246, 3.791], [1.054, 8.407, 8.202], [6.765, 4.833, 4.66], [10.556, 8.225, 3.436], [1.63, 2.041, 8.328], [3.147, 8.138, 4.037], [9.721, 3.46, 0.257], [8.307, 10.055, 9.845], [0.778, 3.661, 6.384], [8.681, 4.109, 6.219], [3.541, 7.092, 1.807], [4.421, 0.96, 4.146], [0.346, 2.323, 1.964], [4.679, 3.088, 7.135], [8.457, 1.51, 9.767], [0.533, 6.013, 7.098], [10.094, 0.696, 0.416], [5.095, 9.19, 2.479], [7.809, 6.526, 6.424], [4.505, 5.177, 0.244], [4.656, 10.23, 0.154], [3.033, 5.083, 6.758], [2.467, 2.697, 4.402], [2.055, 6.149, 10.788], [5.599, 6.856, 3.441], [6.462, 3.229, 10.73], [2.982, 1.652, 2.037], [6.503, 8.494, 0.306], [5.488, 9.776, 5.166], [0.548, 4.06, 9.353], [1.984, 2.519, 10.876], [0.508, 6.552, 1.858], [8.99, 4.503, 8.868], [6.282, 4.587, 2.088], [5.79, 1.362, 8.958], [0.766, 1.097, 6.132], [10.844, 10.505, 9.337], [2.584, 9.832, 9.619], [8.582, 7.27, 1.253], [7.332, 8.91, 7.305], [10.395, 6.012, 10.529], [10.689, 10.163, 5.08], [9.058, 10.398, 2.976], [8.428, 8.773, 4.913], [3.24, 4.013, 9.091], [2.382, 10.069, 5.926], [4.281, 4.677, 3.846], [5.392, 5.368, 8.183], [9.232, 5.791, 4.227], [6.973, 5.724, 10.789], [5.332, 9.378, 8.828], [9.851, 8.054, 6.97], [7.007, 0.754, 3.945]], "Si": [[1.914, 3.185, 9.441], [1.144, 10.858, 5.211], [10.181, 4.494, 10.076], [0.642, 6.805, 0.299], [7.902, 0.485, 2.647], [4.394, 7.834, 2.99], [9.462, 0.126, 10.04], [4.126, 4.505, 7.804], [9.701, 9.385, 4.065], [1.517, 5.069, 6.2], [4.096, 9.288, 9.931], [7.022, 2.182, 9.645], [5.825, 9.73, 1.152], [0.399, 7.609, 6.993], [8.168, 5.339, 5.265], [5.705, 5.213, 3.506], [1.014, 9.333, 9.522], [8.859, 3.422, 7.62], [5.809, 2.043, 7.451], [6.004, 4.634, 0.51], [7.577, 7.252, 0.088], [3.549, 6.495, 0.283], [5.717, 0.301, 4.831], [8.365, 8.096, 6.364], [1.877, 2.705, 1.483], [0.574, 2.276, 7.131], [9.939, 2.112, 1.205], [2.957, 1.384, 3.639], [2.82, 8.532, 5.646]]}}, "structure_relaxed_by_dft": {"cubic_cell_side_angstrom": 10.982, "positions_angstrom": {"Al": [[7.128, 9.088, 9.057], [2.636, 4.255, 3.692]], "Mg": [[9.676, 6.681, 2.623], [1.23, 7.172, 3.606], [7.174, 5.879, 8.532], [5.375, 8.966, 6.862]], "O": [[2.202, 4.169, 2.012], [6.087, 1.035, 6.284], [6.907, 10.894, 1.464], [9.974, 2.279, 7.654], [8.616, 1.882, 2.145], [3.824, 7.927, 6.684], [7.801, 7.495, 9.448], [7.276, 2.88, 8.01], [1.607, 5.41, 4.597], [4.041, 7.714, 10.305], [0.637, 8.38, 10.794], [1.287, 7.854, 5.637], [1.794, 0.23, 3.793], [1.048, 8.395, 8.208], [6.759, 4.831, 4.663], [10.559, 8.215, 3.43], [1.63, 2.026, 8.324], [3.154, 8.125, 4.047], [9.719, 3.47, 0.261], [8.296, 10.055, 9.855], [0.778, 3.654, 6.384], [8.677, 4.109, 6.222], [3.543, 7.103, 1.803], [4.421, 0.945, 4.145], [0.349, 2.332, 1.977], [4.674, 3.097, 7.113], [8.447, 1.511, 9.76], [0.514, 6.004, 7.095], [10.093, 0.714, 0.414], [5.086, 9.206, 2.485], [7.804, 6.525, 6.418], [4.513, 5.19, 0.232], [4.656, 10.234, 0.153], [3.023, 5.094, 6.759], [2.473, 2.688, 4.398], [2.055, 6.143, 10.776], [5.608, 6.859, 3.427], [6.465, 3.234, 10.726], [2.978, 1.634, 2.037], [6.495, 8.481, 0.33], [5.479, 9.755, 5.168], [0.547, 4.05, 9.341], [1.981, 2.513, 10.87], [0.515, 6.537, 1.859], [8.979, 4.498, 8.87], [6.269, 4.584, 2.093], [5.767, 1.371, 8.954], [0.754, 1.092, 6.122], [10.837, 10.502, 9.333], [2.584, 9.839, 9.604], [8.601, 7.274, 1.243], [7.333, 8.914, 7.293], [10.394, 6.021, 10.511], [10.674, 10.15, 5.078], [9.06, 10.394, 2.96], [8.419, 8.759, 4.889], [3.241, 4.004, 9.082], [2.368, 10.054, 5.938], [4.269, 4.694, 3.858], [5.396, 5.366, 8.179], [9.234, 5.784, 4.224], [6.984, 5.724, 10.789], [5.339, 9.377, 8.822], [9.845, 8.059, 6.954], [7.007, 0.737, 3.947]], "Si": [[1.916, 3.176, 9.433], [1.135, 10.843, 5.212], [10.179, 4.498, 10.068], [0.646, 6.806, 0.299], [7.901, 0.488, 2.642], [4.397, 7.84, 2.99], [9.456, 0.133, 10.038], [4.124, 4.51, 7.796], [9.694, 9.377, 4.048], [1.508, 5.066, 6.2], [4.095, 9.295, 9.921], [7.009, 2.181, 9.642], [5.823, 9.733, 1.154], [0.394, 7.603, 6.996], [8.167, 5.333, 5.263], [5.699, 5.215, 3.51], [1.016, 9.334, 9.521], [8.853, 3.415, 7.62], [5.796, 2.045, 7.441], [6.006, 4.637, 0.51], [7.579, 7.255, 0.089], [3.548, 6.5, 0.278], [5.717, 0.288, 4.833], [8.36, 8.095, 6.348], [1.88, 2.698, 1.481], [0.571, 2.266, 7.128], [9.935, 2.127, 1.215], [2.959, 1.369, 3.639], [2.821, 8.52, 5.653]]}}, "run_times": ["melt and quench on the learned potential PET-MAD-S 1.6 (with VASP's single points, to correct its pressure), 6 runs (97 to 102 atoms): 3,183 to 8,749 s each on 4 vCPUs (AMD EPYC, Intel Xeon).", "r²SCAN+rVV10 relaxation in VASP, 6 runs (97 to 102 atoms): 247 to 607 s each on 16 vCPUs (AMD EPYC).", "r²SCAN response to a field in VASP, 4 runs (100 to 102 atoms): 1,159 to 1,543 s each on 16 vCPUs (AMD EPYC, Intel Xeon).", "r²SCAN+rVV10 force constants in VASP, 4 runs (100 to 102 atoms): 600 to 972 s each on 16 vCPUs (AMD EPYC).", "r²SCAN+rVV10 elastic constants in VASP, 5 runs (100 to 102 atoms): 826 to 1,832 s each on 16 vCPUs (AMD EPYC).", "HSE06 levels in VASP, 4 runs (100 to 102 atoms): 111 to 178 s each on 16 vCPUs (AMD EPYC, Intel Xeon).", "r²SCAN optical spectrum in VASP, 4 runs (100 to 102 atoms): 445 to 899 s each on 16 vCPUs (AMD EPYC).", "r²SCAN response to a field in VASP (again, by damped steps, as the Born charges had missed their sum rule), 2 runs (100 to 102 atoms): 2,313 to 2,360 s each on 16 vCPUs (AMD EPYC).", "r²SCAN+rVV10 elastic constants in VASP, with no result: 746 s on 16 vCPUs (Intel Xeon)."]}